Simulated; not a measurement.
{"material": "amorphous Ta₉₀Ti₁₀ oxide", "family": "amorphous high-κ oxides", "design": {"base": "Ta", "second": "Ti", "second_percent": 10, "third": null, "third_percent": 0, "fourth": null, "fourth_percent": 0, "nitrogen": 0}, "nominal_atomic_percent": {"O": 71.01, "Ta": 26.09, "Ti": 2.9}, "method": "One cell of this glass, which learned potentials quenched from the melt and DFT then relaxed. One cell's values scatter about the glass's. Springs kept the hot anions from pairing. So fast a quench leaves more disorder than a real glass has, and the composition may really crystallise or unmix. VASP then calculated the cells in r²SCAN+rVV10 at one k-point, without spin. A cell counts as relaxed if no force is over 0.15 eV/Å. A learned potential proposes how the ions follow a strain or a field, and directions in which it slides are pinned. That can leave one cell's modulus a fifth too high. The moduli are Voigt's averages, an upper bound. Neighbours are counted within 1.32 times the cation's usual distance to its three nearest anions, and their means are over the cations. The mean bond length averages each kind of bond's median. The formation energy is from the elements' crystals and molecules, whose runs had their own cutoff and k-meshes, with no correction. The electrons' responses are plain r²SCAN's. The spectrum is of independent electrons on a finer mesh, with the empty bands raised by HSE06's shift. Tauc's line is fitted where α is 30,000 to 200,000 per cm, and no gap is given where it ends well below the cells' lowest transitions. The index is at 633 nm, from ε∞ in a finite field, with that spectrum's dispersion.", "check_against_measurements": {"summary": "Against measurements on dense films and bulk glasses of oxides and oxynitrides, this method's mean error, and its root-mean-square error in a change, were: density 1% low and 5% (45 cases); Young's modulus 18% low and 21% (29 cases); index 1% high and 3% (34 cases); dielectric constant κ 3% low and 37% (76 cases); Tauc gap 13% low and 23% (31 cases, and 1 with no value). Over amorphous materials of all sorts, they were 1% high and 2% for 50 bond lengths, and 1% high and 13% for 53 coordination numbers. No formation energy or thermal conductivity was compared.", "properties": {"density": {"bar": "met", "least_change_taken_as_resolved": "12%"}, "Young's modulus": {"bar": "missed, with an error in a change of 21% (23% among films), against a bar of 11% and 64% for predicting no change", "least_change_taken_as_resolved": "26%"}, "refractive index": {"bar": "missed, with an error in a change of 4.1% among films, against a bar of 3.5% and 19% for predicting no change", "least_change_taken_as_resolved": "7%"}, "dielectric constant κ": {"bar": "missed, with an error in a change of 37% (45% among films), against a bar of 15% and 90% for predicting no change", "least_change_taken_as_resolved": "57%"}, "Tauc gap": {"bar": "missed, with an error in a change of 23%, against a bar of 9% and 39% for predicting no change", "least_change_taken_as_resolved": "26%"}, "mean bond length": {"bar": "missed, with an error in a change of 2.7% among films, against a bar of 2% and 22% for predicting no change", "least_change_taken_as_resolved": "4%"}, "mean coordination number": {"bar": "missed, with an error in a change of 13% (15% among films), against a bar of 10% and 69% for predicting no change", "least_change_taken_as_resolved": "17%"}}}, "atoms_in_the_cell": {"O": 71, "Ta": 26, "Ti": 3}, "density_g_per_cm3": 7.302, "youngs_modulus_gpa": 101.71, "mean_coordination": 5.724, "mean_bond_length_angstrom": 1.957, "formation_energy_ev_per_atom": -3.056, "static_dielectric_constant": 19.388, "refractive_index": 2.147, "tauc_gap_ev": 4.484, "bulk_modulus_gpa": 71.949, "shear_modulus_gpa": 40.221, "electronic_dielectric_constant": 4.411, "hse06_gap_between_levels_at_gamma_ev": 4.643, "failures": [], "structure_from_the_learned_potential": {"cubic_cell_side_angstrom": 11.265, "positions_angstrom": {"O": [[2.894, 4.521, 1.79], [5.102, 7.355, 1.196], [10.295, 3.698, 0.92], [5.284, 9.85, 6.737], [9.444, 8.37, 3.073], [5.658, 7.684, 4.069], [7.856, 4.608, 0.27], [0.719, 7.263, 4.92], [3.717, 9.453, 3.287], [0.21, 10.771, 7.929], [4.004, 1.761, 1.221], [7.97, 6.941, 8.007], [8.031, 4.101, 4.927], [10.494, 2.929, 3.515], [7.742, 1.588, 6.16], [2.807, 4.131, 10.016], [1.65, 2.628, 0.464], [4.16, 3.332, 7.805], [5.128, 4.518, 0.542], [9.182, 4.915, 9.188], [2.013, 1.631, 8.959], [6.233, 0.159, 10.084], [5.688, 1.16, 7.572], [1.671, 2.784, 6.562], [8.788, 6.984, 5.183], [3.435, 8.217, 5.635], [2.598, 7.07, 10.96], [9.453, 0.481, 4.507], [2.796, 10.402, 7.781], [0.294, 0.291, 10.529], [2.991, 6.821, 3.458], [9.75, 8.606, 8.841], [7.894, 7.365, 0.659], [6.997, 9.446, 2.335], [6.474, 4.26, 8.074], [6.48, 11.148, 4.423], [0.828, 0.901, 4.498], [8.337, 10.092, 11.142], [2.056, 7.779, 7.74], [4.747, 6.939, 7.351], [9.026, 0.201, 8.879], [1.441, 5.014, 7.88], [1.586, 9.239, 10.198], [4.293, 8.658, 9.349], [0.44, 6.071, 1.579], [10.161, 9.386, 5.974], [10.44, 2.801, 5.975], [2.844, 5.598, 5.705], [4.715, 5.023, 4.174], [9.342, 5.531, 3.153], [10.726, 6.524, 7.075], [0.117, 0.853, 1.872], [4.612, 9.862, 0.861], [7.946, 10.199, 6.923], [1.963, 8.584, 1.536], [3.293, 10.99, 10.45], [9.077, 1.618, 0.173], [7.54, 2.464, 9.597], [6.115, 6.3, 9.975], [0.465, 9.504, 3.673], [9.171, 10.764, 2.258], [10.587, 8.575, 0.658], [6.825, 5.732, 2.601], [2.683, 2.963, 4.13], [6.402, 0.602, 1.394], [4.746, 2.26, 10.222], [0.893, 4.673, 3.974], [10.671, 2.846, 9.861], [6.39, 6.01, 5.866], [7.88, 2.067, 3.234], [11.099, 6.649, 10.05]], "Ta": [[1.422, 6.464, 6.69], [5.293, 8.692, 2.461], [0.878, 2.731, 4.898], [10.263, 8.061, 4.708], [6.327, 6.077, 8.149], [9.728, 10.096, 7.786], [3.803, 8.906, 7.438], [2.404, 3.366, 8.27], [8.931, 3.453, 10.442], [7.591, 5.763, 4.321], [10.73, 4.6, 2.522], [9.784, 6.619, 8.654], [0.006, 1.891, 0.188], [4.865, 0.492, 0.082], [0.775, 7.367, 0.28], [8.81, 8.871, 1.233], [6.569, 11.247, 6.343], [8.919, 2.368, 4.968], [3.533, 3.418, 0.33], [1.605, 11.066, 9.224], [10.893, 11.19, 3.371], [6.479, 5.84, 0.667], [2.926, 4.758, 3.614], [3.322, 8.849, 10.92], [4.574, 6.64, 5.291], [7.514, 0.312, 2.846]], "Ti": [[2.205, 8.468, 3.338], [5.741, 2.584, 8.651], [8.051, 0.456, 10.37]]}}, "structure_relaxed_by_dft": {"cubic_cell_side_angstrom": 11.082, "positions_angstrom": {"O": [[3.002, 4.323, 1.9], [5.166, 7.085, 1.246], [10.3, 3.635, 1.305], [5.092, 9.468, 6.449], [9.658, 8.753, 3.084], [5.767, 7.277, 3.981], [7.965, 4.598, 10.915], [0.815, 7.188, 4.571], [3.869, 9.158, 3.384], [0.234, 10.724, 7.803], [4.118, 1.698, 1.286], [7.883, 6.758, 7.984], [7.995, 4.251, 5.091], [10.146, 3.148, 3.806], [7.217, 1.641, 6.029], [2.767, 4.187, 9.94], [1.731, 2.503, 0.503], [3.892, 3.31, 7.631], [5.233, 4.329, 0.518], [9.207, 4.563, 8.335], [1.908, 1.725, 8.884], [6.062, 0.063, 9.726], [5.214, 0.97, 7.329], [1.287, 2.966, 6.59], [8.244, 7.374, 5.124], [3.103, 7.867, 5.598], [2.533, 6.893, 10.567], [8.988, 0.439, 4.233], [2.81, 10.376, 7.781], [0.197, 0.344, 10.503], [3.198, 6.484, 3.527], [9.745, 8.41, 8.363], [7.941, 7.182, 0.848], [7.05, 9.296, 2.383], [6.192, 4.214, 8.12], [6.191, 10.974, 4.205], [0.522, 0.7, 4.664], [8.121, 9.74, 10.758], [1.796, 7.875, 7.648], [4.469, 6.751, 7.329], [8.872, 0.127, 8.733], [1.236, 5.242, 7.796], [1.479, 9.061, 10.108], [4.262, 8.547, 9.223], [0.447, 6.085, 1.562], [10.215, 9.349, 5.671], [10.007, 2.227, 6.076], [2.828, 5.294, 5.72], [4.805, 4.665, 4.347], [9.399, 5.941, 3.523], [10.51, 6.558, 6.469], [0.094, 0.987, 2.09], [4.688, 9.633, 0.88], [7.801, 10.087, 6.638], [2.234, 8.269, 1.487], [3.164, 10.763, 10.444], [8.895, 1.755, 11.047], [7.342, 2.243, 9.097], [6.02, 6.351, 9.916], [0.991, 9.537, 3.435], [9.051, 10.768, 1.9], [10.543, 8.553, 0.621], [6.965, 5.379, 2.53], [2.505, 2.623, 4.227], [6.564, 0.593, 1.095], [4.597, 2.144, 10.002], [0.997, 4.57, 3.973], [10.664, 3.043, 9.823], [6.261, 5.949, 5.966], [7.535, 2.199, 3.183], [10.707, 6.428, 9.863]], "Ta": [[1.479, 6.543, 6.409], [5.356, 8.471, 2.464], [0.612, 2.539, 4.934], [10.022, 7.804, 4.656], [6.13, 6.021, 8.086], [9.602, 9.991, 7.483], [3.602, 8.769, 7.428], [2.173, 3.51, 8.224], [8.747, 3.332, 9.79], [7.407, 5.835, 4.315], [10.658, 4.782, 2.693], [9.718, 6.371, 8.218], [11.06, 1.991, 0.375], [4.86, 0.43, 0.08], [0.753, 7.246, 0.069], [8.752, 8.83, 1.147], [6.266, 10.974, 6.116], [8.527, 2.4, 4.954], [3.563, 3.331, 0.359], [1.502, 10.993, 9.189], [10.642, 10.789, 3.316], [6.533, 5.694, 0.637], [3.019, 4.368, 3.749], [3.258, 8.7, 10.83], [4.468, 6.407, 5.257], [7.453, 0.39, 2.797]], "Ti": [[2.287, 8.206, 3.344], [5.454, 2.417, 8.362], [7.833, 0.404, 10.171]]}}, "run_times": ["melt and quench on the learned potential PET-MAD-S 1.6 (with VASP's single points, to correct its pressure), 6 runs (100 atoms): 4,305 to 9,550 s each on 4 vCPUs (AMD EPYC, Intel Xeon).", "r²SCAN+rVV10 relaxation in VASP, 6 runs (100 atoms): 669 to 3,731 s each on 16 vCPUs (AMD EPYC, Intel Xeon).", "r²SCAN response to a field in VASP, 4 runs (100 atoms): 1,489 to 3,689 s each on 16 vCPUs (AMD EPYC, Intel Xeon).", "r²SCAN+rVV10 force constants in VASP, 4 runs (100 atoms): 542 to 1,099 s each on 16 vCPUs (AMD EPYC, Intel Xeon).", "r²SCAN+rVV10 elastic constants in VASP, 6 runs (100 atoms): 961 to 2,087 s each on 16 vCPUs (AMD EPYC, Intel Xeon).", "HSE06 levels in VASP, 4 runs (100 atoms): 225 to 354 s each on 16 vCPUs (AMD EPYC, Intel Xeon).", "r²SCAN optical spectrum in VASP, 4 runs (100 atoms): 628 to 964 s each on 16 vCPUs (AMD EPYC, Intel Xeon)."]}